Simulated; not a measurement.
{"formula": "C18H16N4O", "space_group": "C2/c", "property": "band gap", "method": {"name": "HSE06, without phonons or spin–orbit coupling, but for the values that name the coupling", "program": "dft", "known_error": ""}, "notes": ["HSE06's band edges were sought on its k-mesh, at points where the ground state's bands lie at or near their edges, and where its own levels pointed to a narrower gap. So a place that symmetry doesn't fix is usually taken from those bands, and is only rough.", "Coordinates of k are in the reciprocal axes of the conventional cell."], "values": {"band_gap_eV": 3.73, "gap_type": "indirect", "valence_top_at": "zone-boundary point k = (0.5, 0.5, −0.5)", "conduction_bottom_at": "near k = (1, 0.36, −0.01)", "least_direct_gap_eV": 3.8, "least_direct_gap_at": "zone-boundary point k = (0.5, 0.5, −0.5)", "band_gap_with_spin_orbit_eV": 3.73}, "structure": {"cell": {"a": 20.37, "b": 9.306, "c": 8.223, "beta": 112.88}, "sites": [["C", "8f", 0.078, 0.1171, 0.0875], ["C", "8f", 0.0781, 0.3017, 0.9299], ["C", "8f", 0.1201, 0.0814, 0.9989], ["C", "8f", 0.1289, 0.2991, 0.6339], ["C", "8f", 0.1571, 0.215, 0.7854], ["C", "8f", 0.1655, 0.3123, 0.5235], ["C", "8f", 0.2222, 0.1458, 0.8256], ["C", "8f", 0.231, 0.2436, 0.5602], ["C", "8f", 0.2416, 0.3392, 0.2852], ["H", "8f", 0.0157, 0.3565, 0.1759], ["H", "8f", 0.0637, 0.0522, 0.1774], ["H", "8f", 0.0672, 0.4063, 0.8672], ["H", "8f", 0.0772, 0.3494, 0.5978], ["H", "8f", 0.1482, -0.0154, 0.9945], ["H", "8f", 0.1402, 0.3746, 0.4042], ["H", "8f", 0.191, 0.3943, 0.2486], ["H", "8f", 0.2448, 0.0811, 0.9441], ["O", "4e", 0, 0.4196, 0.25], ["N", "8f", 0.0525, 0.2546, 0.0444], ["N", "8f", 0.1197, 0.1998, 0.8974]], "relaxed_in": "r²SCAN+rVV10", "starting_structure": "a measured one from the Crystallography Open Database"}, "ground_state": {"method": "r²SCAN+rVV10", "program": "dft", "energy_above_hull_meV_per_atom": 193, "band_gap_eV": 3.07, "magnetic_order": "none"}, "notes_on_the_results": {"notes": ["Spin–orbit coupling doesn't change the gap in r²SCAN on this structure, and so is taken not to change HSE06's.", "The remaining notes are on the crystal's structure and ground state.", "Its volume ends 7% smaller than in the measured structure from which it began. The calculation leaves out thermal and zero-point expansion."]}, "run_times": {"this_property": ["HSE06 single point with band energies (78 atoms, 9 k-points, bands at 9 k-points): 46 s on 16 vCPUs (AMD EPYC).", "r²SCAN single point, 2 runs (78 atoms): 9 s (16 k-points) and 31 s (60 k-points) on 16 vCPUs.", "r²SCAN single point with band energies, 3 runs (78 atoms, 16 k-points): from 17 s (bands at 30 k-points) to 26 s (bands at 59 k-points) on 16 vCPUs (AMD EPYC), summing to 68 s.", "r²SCAN+SOC single point with band energies (78 atoms, 16 k-points, with a search for the band edges over many further k-points): 37 s on 16 vCPUs (AMD EPYC).", "Together these used 51 vCPU-minutes.", "Of these, the runs added for a study of the band edges with spin–orbit coupling (methods run: r²SCAN, r²SCAN+SOC) used 39 vCPU-minutes.", "A calculation may also rest on runs that weren't added for it."]}}